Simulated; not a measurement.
{"formula": "YOF", "space_group": "P4/nmm", "property": "barrier to an ion's migration", "of": {"ion": "F", "charge": -1, "mechanism": "vacancy", "path": "the easiest"}, "method": {"name": "a search for hops in the learned potential PET-MAD, which gave no path to be calculated in r²SCAN", "program": "UPET 0.3.1 and ASE 3.30", "known_error": "For halide vacancies in seven simple salts in our tests, plain r²SCAN missed measured barriers by about 0.15 eV on average, and made the fluorides' too low."}, "notes": ["Within one search, any second potential only recalculates the energies, with no atom moved, and its figures aren't given here.", "The remaining notes are on the crystal's structure and ground state.", "A real form can lie above another if it is made at high pressure or temperature. DFT can also misrank two forms, as r²SCAN puts rutile above anatase, and hcp Co above bcc.", "The gap in r²SCAN is typically 20 to 30% too narrow, by our tests."], "caution": "Some of these results are doubtful; see the notes after them.", "structure": {"origin_choice": 2, "cell": {"a": 3.833, "c": 5.45}, "sites": [["Y", "2c", 0.25, 0.25, 0.2113], ["O", "2a", 0.75, 0.25, 0], ["F", "2b", 0.75, 0.25, 0.5]], "relaxed_in": "r²SCAN", "starting_structure": "a calculated one from the Materials Project"}, "values": {"barrier_eV": null}, "ground_state": {"method": "r²SCAN", "program": "dft", "energy_above_hull_meV_per_atom": 17, "magnetic_order": "none"}, "notes_on_the_results": {"notes": ["No barrier is given, since in the learned potential PET-MAD the atoms round the vacancy rearrange too far for it to be followed from site to site, which can be a sign that the crystal itself is unstable. That rests on structures that the potential relaxed and DFT didn't.", "The remaining notes are on the crystal's structure and ground state.", "The crystal lies 17 meV per atom above another structure of this formula, a measured one (COD 2106385) in space group R-3m."]}, "run_times": {"this_property": ["The learned potential PET-MAD, relaxations and nudged elastic bands for a vacancy's hops, unfinished (47 atoms): 24 min on 16 vCPUs (AMD EPYC)."]}}